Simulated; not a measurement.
{"formula": "MnPd", "space_group": "P4/mmm", "property": "electric field gradients and quadrupole couplings", "method": {"name": "r²SCAN", "program": "dft", "known_error": "In our tests on 74 crystals, none a known magnet or with a U, 83 quadrupole couplings lay typically 10% from the measured ones, but small ones can be far off, and in four salts with nearly degenerate d orbitals Fe's Mössbauer splittings were mostly 1.6 to 3 times too large."}, "notes": ["The gradients are for atoms at rest. Vzz is the tensor's principal value of largest size. A coupling is the size of eQVzz/h, for the isotope's tabulated quadrupole moment Q (Stone, IAEA, INDC(NDS)-0833, 2021).", "The gradients are those of the magnetic state, whose order, uneven filling of the orbitals or slight distortion can give a site a gradient or an asymmetry that the structure's symmetry forbids. Where it makes a site's atoms differ, the largest is given. An NQR line leaves out the hyperfine field of that order, which would split it.", "The remaining notes are on the crystal's structure and ground state.", "r²SCAN can give a metal moments that are too large, or that the real one lacks, and can choose the wrong order.", "r²SCAN's large moments on Mn made several metals' volumes over 5% too large in our tests."], "caution": "The crystal's structure or ground state is in some doubt; see the notes after the results.", "values": {"sites": {"Mn": {"Vzz_1e21_V_per_m2": -1.34, "asymmetry": 0.0, "Vzz_axis": "along c", "isotope": "55Mn", "quadrupole_coupling_size_MHz": 10.7, "highest_NQR_line_MHz": 3.2}, "Pd": {"Vzz_1e21_V_per_m2": null}}}, "structure": {"cell": {"a": 2.847, "c": 3.626}, "sites": [["Mn", "1a", 0, 0, 0], ["Pd", "1d", 0.5, 0.5, 0.5]], "relaxed_in": "r²SCAN", "starting_structure": "a calculated one from the Materials Project"}, "ground_state": {"method": "r²SCAN", "program": "dft", "energy_above_hull_meV_per_atom": 0, "magnetic_order": "antiferromagnetic"}, "notes_on_the_results": {"notes": ["In 10²¹ V/m², Vzz comes out as +4.47 (asymmetry 0.00) at Pd. That isn't given as a value, since it's what is left of large parts that cancel, on which our codes have disagreed.", "By Löwdin's projections, Mn's d orbitals hold 5.44 electrons, and dxy + dx²−y² − (dxz + dyz)/2 − dz² is −0.02, with z along the axis of Vzz. These counts move charge from anions to cations, so they compare only between sites with like neighbours, and to about 0.03 electron. A positive imbalance makes Vzz more positive, but uneven p orbitals, which aren't counted, often outweigh it.", "The remaining notes are on the crystal's structure and ground state.", "The crystal's relaxation began in space group Pm-3m with 2 atoms in the primitive cell, and didn't keep that symmetry.", "Against the structure on which the magnetic orders were first compared, the lowest one's relaxation strains the crystal by up to 15.3%."]}, "run_times": {"this_property": ["r²SCAN single point with electric field gradients, 2 runs (4 atoms, spin-polarised): 20 s (6,400 k-points) and 41 s (16,464 k-points) on 16 vCPUs (AMD EPYC).", "r²SCAN single point (4 atoms, 3,528 k-points, spin-polarised): 20 s on 4 vCPUs (AMD EPYC).", "Together these used 18 vCPU-minutes."]}}